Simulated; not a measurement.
{"formula": "Sc2Co2Sn", "space_group": "Cmmm", "property": "orbital make-up of the electronic states", "method": {"name": "r²SCAN, with Löwdin's projections of the states", "program": "our DFT code", "known_error": "In our tests on 61 crystals, our DFT code and VASP agreed within 0.05 eV on a centre and 1 point on a share nine times in ten, but another choice of orbitals often changes a share by 10 to 60% of itself, and typically moves a centre by 0.1 eV, or by 0.3 for an early metal's d and 0.7 for a metal's p."}, "notes": ["Our DFT code projects the states on free atoms' orbitals, made orthogonal by Löwdin's method, and our own script averages over energy, so counts and shares are approximate.", "A shell's centre is the mean energy of the middle 80% of its filled states, over all its element's atoms, and its marks are the means around their 10% and 90% points. Its count includes its share of the bonds, so a formally empty shell has one too.", "Energies are from the Fermi level, and states are counted down to −12 eV, or −17 for Sc 3d, Sn 5s and Sn 5p. A shell may have gaps between its marks, so its centre is a mean and needn't be a level. Weight in a distant band can pull a mark far out, and the centre too.", "Densities of states are of both spins, and are converged to about 5%, except beside narrow peaks and in dips. Those at the Fermi level are averaged over about 0.1 eV, so beside a steep edge they take in its tail.", "The rest of the states lies in shells that aren't named, such as most elements' outer s, or in no orbital, as between the atoms. Most metals' empty p shells aren't projected on, so their neighbours' counts and shares take in part of that weight.", "The d shell of Sc is wide enough to take in part of the neighbours' states, so its weight in the filled states and at the Fermi level can be too high.", "These states are calculated without spin–orbit coupling, which would split Sn 5p.", "The remaining notes are on the crystal's structure and ground state.", "r²SCAN puts the magnetic metals Cr, Fe and Co too low in energy beside many of their compounds, so one that has been made can seem unstable, most of all where that element is among its competing phases.", "r²SCAN can give a metal moments that are too large, or that the real one lacks, and can choose the wrong order."], "caution": "The crystal's structure or ground state is in some doubt; see the notes after the results.", "values": {"filled_shells": {"Sc 3d": {"electrons_per_atom": 1.9, "centre_eV": -2.09, "lower_mark_eV": -4.5, "upper_mark_eV": -0.5}, "Co 3d": {"electrons_per_atom": 7.9, "centre_eV": -2.18, "lower_mark_eV": -3.6, "upper_mark_eV": -0.8}, "Sn 5s": {"electrons_per_atom": 1.5, "centre_eV": -7.81, "lower_mark_eV": -9.4, "upper_mark_eV": -3.8}, "Sn 5p": {"electrons_per_atom": 3.1, "centre_eV": -2.88, "lower_mark_eV": -5.5, "upper_mark_eV": -0.8}}, "states_at_the_fermi_level_per_eV_per_atom": 0.42, "mean_states_per_eV_per_atom_in_ranges_from_the_fermi_level": {"−1.5 to 0 eV": 0.9, "−0.3 to 0 eV": 0.46, "0 to 0.3 eV": 0.39, "0 to 1.5 eV": 0.75}, "shares_at_the_fermi_level_percent": {"Sc 3d": 37, "Co 3d": 34, "Sn 5p": 14, "Sn 5s": 1, "the rest": 14}, "states_at_the_fermi_level_per_eV_per_atom_of_its_element": {"Sc 3d": 0.39, "Co 3d": 0.36, "Sn 5s": 0.026, "Sn 5p": 0.29}}, "structure": {"cell": {"a": 3.708, "b": 13.7, "c": 3.45}, "sites": [["Sc", "4i", 0, 0.1361, 0], ["Co", "4j", 0, 0.3015, 0.5], ["Sn", "2c", 0.5, 0, 0.5]], "relaxed_in": "r²SCAN", "starting_structure": "a calculated one from the Alexandria database"}, "ground_state": {"method": "r²SCAN", "program": "our DFT code", "energy_above_hull_meV_per_atom": 62, "magnetic_order": "ferromagnetic", "kind_of_order_is_decided_in_this_method": false}, "notes_on_the_results": {"notes": ["Within 1.5 eV of the Fermi level the density of states, per eV and atom and averaged over about 0.1 eV, is highest (1.66) at the lower end of that range. Within 1.5 eV of the Fermi level it is lowest (0.39) at +0.15 eV.", "The remaining notes are on the crystal's structure and ground state.", "The magnetic order is undecided, since the lowest states are too close to rank with confidence."]}, "run_times": {"this_property": ["Our DFT code, r²SCAN single point with density of states (5 atoms, 10×10×10 k-mesh, 6,156-point k-mesh for the density of states, spin-polarised): 40 s on 16 vCPUs (AMD EPYC)."]}}